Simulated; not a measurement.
{"formula": "SrAl4Sb2O12", "space_group": "I4/m", "property": "Seebeck coefficient against doping and temperature", "of": {"carriers": "holes"}, "method": {"name": "Boltzmann equation at a constant relaxation time, on HSE06's bands with spin–orbit coupling, as our own script fitted them to its levels and r²SCAN's", "program": "The DFT code and BoltzTraP2 26.3.1", "known_error": "In our only tests with gaps over 1 eV in r²SCAN, on three oxides and TiCoSb, whose gaps reach 2.2 eV, it fell short of all 14 measured coefficients, typically by a third."}, "notes": ["BoltzTraP2 interpolated the bands from 60 k-points that symmetry leaves distinct, and misses further points near the edges by about 2 meV.", "Each mass is that of one parabolic band with as many holes and the same conductivity or Seebeck coefficient.", "The values without an axis are for grains of all orientations side by side.", "While one sign of carrier conducts, the coefficient depends on how the relaxation time changes with energy, and not on its length. The second set of values has scattering in proportion to the density of states, which in doped crystals missed measurements by more, nearly always falling short, and sometimes had the wrong sign.", "The highest power factor is sought among the dopings of 10¹⁷ to 10²¹ per cm³ that give the coefficient the carriers' own sign, and leave the Fermi level within 0.5 eV of the gap.", "Doping only moves the Fermi level in the static crystal's bands, which is crude at 10²¹ per cm³. Phonon drag and polarons are left out, and whether the crystal can be so doped or so heated isn't calculated.", "The remaining notes are on the crystal's structure and ground state.", "The gap in r²SCAN is typically 20 to 30% too narrow, by our tests."], "values": {"net_doping_per_cm3": [1e+18, 1e+19, 1e+20, 1e+21], "seebeck_coefficient_microvolt_per_K": {"300 K": [563, 366, 180, 49], "600 K": [651, 453, 258, 84], "900 K": [700, 502, 305, 122]}, "seebeck_coefficient_with_scattering_by_density_of_states_microvolt_per_K": {"300 K": [507, 311, 130, 10], "600 K": [593, 395, 202, 31], "900 K": [642, 444, 248, 62]}, "seebeck_coefficient_by_axis_microvolt_per_K": {"a": {"300 K": [561, 364, 178, 48], "600 K": [648, 450, 255, 79], "900 K": [693, 495, 298, 110]}, "c": {"300 K": [567, 370, 184, 49], "600 K": [658, 461, 266, 96], "900 K": [716, 518, 322, 146]}}, "conductivity_over_relaxation_time_1e18_per_ohm_m_s": {"300 K": [0.016, 0.16, 1.5, 12], "600 K": [0.013, 0.13, 1.3, 9.7], "900 K": [0.01, 0.1, 1.0, 7.7]}, "conductivity_over_relaxation_time_by_axis_1e18_per_ohm_m_s": {"a": {"300 K": [0.017, 0.17, 1.7, 13], "600 K": [0.014, 0.14, 1.4, 10], "900 K": [0.011, 0.11, 1.1, 7.9]}, "c": {"300 K": [0.012, 0.12, 1.2, 10], "600 K": [0.011, 0.11, 1.1, 8.6], "900 K": [0.0091, 0.091, 0.89, 7.3]}}, "fermi_level_below_the_valence_band_top_eV": {"300 K": [-0.1, -0.04, 0.03, 0.18], "600 K": [-0.27, -0.15, -0.02, 0.16], "900 K": [-0.46, -0.28, -0.1, 0.12]}, "conductivity_mass_in_electron_masses": {"300 K": [1.8, 1.8, 1.9, 2.4], "600 K": [2.1, 2.1, 2.2, 2.9], "900 K": [2.7, 2.7, 2.8, 3.6]}, "seebeck_mass_in_electron_masses": {"300 K": [1.7, 1.7, 1.7, 1.6], "600 K": [1.7, 1.7, 1.7, 1.5], "900 K": [1.7, 1.7, 1.6, 1.5]}, "highest_power_factor_over_relaxation_time_1e10_W_per_m_K2_s": {"300 K": 5.1, "600 K": 11, "900 K": 13}, "doping_at_that_power_factor_per_cm3": {"300 K": 2e+20, "600 K": 3e+20, "900 K": 4e+20}, "seebeck_coefficient_at_that_power_factor_microvolt_per_K": {"300 K": 137, "600 K": 167, "900 K": 182}, "gap_of_these_bands_eV": 5.3}, "structure": {"cell": {"a": 9.792, "c": 8.779}, "sites": [["Sr", "4e", 0, 0, 0.224], ["Al", "16i", 0.1489, 0.3334, 0.1658], ["Sb", "8h", 0.1648, 0.6488, 0], ["O", "8h", 0.1489, 0.1981, 0], ["O", "8h", 0.1584, 0.4513, 0], ["O", "16i", 0.0395, 0.6679, 0.174], ["O", "16i", 0.1543, 0.1986, 0.3304]], "relaxed_in": "r²SCAN", "starting_structure": "a guess, made by putting other elements into another crystal's structure, and relaxing or resizing it with learned potentials"}, "ground_state": {"method": "r²SCAN", "program": "dft", "energy_above_hull_meV_per_atom": 1, "magnetic_order": "none"}, "notes_on_the_results": {"notes": ["The bands are r²SCAN's, corrected by a fit to HSE06's own levels at 34 k-points. Near the edges the fit misses a point that is left out of it by about 3 meV, on average.", "The bands have a gap of 5.30 eV, against a gap of 4.23 eV in r²SCAN with spin–orbit coupling.", "Within 0.3 eV of their top, the valence bands have maxima at Γ (one valley)."]}, "run_times": {"this_property": ["r²SCAN+SOC single point with band energies, 4 runs (38 atoms, 3×3×3 k-mesh): from 22 s (bands at 4 k-points) to 2.0 min (bands at 45 k-points) on 16 vCPUs (Intel Xeon), summing to 4.3 min.", "Gaussian-process model of a hybrid's correction to the bands, 3 runs: 2 s each on 4 vCPUs (Intel Xeon), summing to 6 s.", "HSE06+SOC single point with band energies, 4 runs (38 atoms, 2×2×2 k-mesh, light settings): from 1.8 min to 3.1 min (both of those: bands at 6 k-points) on 32 vCPUs (Intel Xeon), summing to 9.4 min.", "BoltzTraP2, band interpolation and Boltzmann transport (38 atoms, 21 bands, 60 irreducible k-points): 7 s on 4 vCPUs (Intel Xeon).", "BoltzTraP2, band interpolation and search for valleys (38 atoms, 21 bands, 60 irreducible k-points): 3 s on 4 vCPUs (Intel Xeon).", "Together these used 6.2 vCPU-hours."]}}